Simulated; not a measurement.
{"subject": "a clean grain boundary", "material": "Al (fcc)", "boundary": "Σ77 (8-23)[11-2] symmetric tilt boundary", "method": "Plane-wave PAW DFT in our DFT code, at 0 K, without vibrations or spin–orbit coupling. The cell is a periodic bicrystal of 120 atoms, with two equivalent boundaries about 14 Å apart. r²SCAN relaxed its atoms (to 0.01 eV/Å, from a shaken start in place of the program's test for saddles) and its third vector, with the other two held at r²SCAN's bulk lattice. The boundary's energy is the bicrystal's excess over the perfect crystal, on the same k-points in the plane. The work of separation is the energy to part one boundary into two faces in the same repeat, so it has no plastic work and no larger reconstruction. The faces are as the cut leaves them, and may keep part of the boundary. r²SCAN relaxed the faces on a coarser mesh, and their energy is on the bicrystal's. The values in PBEsol and RPBE are single points on r²SCAN's structures, scaled evenly to each method's own bulk volume. The bicrystal's mesh has 80 k-points, a Gaussian smearing of 0.15 eV is extrapolated to none, and the smooth cutoff's middle is 450 eV in r²SCAN, 450 eV in PBEsol and 450 eV in RPBE. The search for lower electronic states was on for these energies.", "search": "Potentials only proposed the structures. 632 trials, many with annealing, varied the grains' slide and the boundary's number of atoms, in repeats of up to 2 coincidence cells. Most ran on the learned potential NEP89, and the learned potential PET-MAD ranked the best. The first two searches, which were independent, ended on the same energy. r²SCAN relaxed 4 candidates, and this is the lowest that ended soundly, or the simplest within 0.003 J/m² plus 0.7% of it. The cut is the weakest that the potential found among 93 flat and wavy ones, with the two weakest compared in r²SCAN.", "lab_check": "This sort missed its lab check, of clean boundaries in metals. The median of three of our higher-energy boundaries stood for a polycrystal. The energies were measured hot, and ours are at 0 K. Works of separation are unchecked.", "our_tests": "These are of samples from all our crystals. Of 62 boundaries searched again, about three times as long and from other seeds, 4 fell by 3 to 5% in energy and no other by over 1%. In 30, grains 1.7 times as thick changed the energy by 1.3% on average (at most 6.5%), and the excess volume by 0.03 Å (10% of its mean). Relaxing 13 again, with no symmetry and the program's own tolerances and test for saddles, left 12 within 0.5%, while one grain of the other transformed. On six, VASP's r²SCAN was within 3% of our DFT code's in the work of separation, and in the energy within 4%, or 0.003 J/m² for a twin of 0.02.", "geometry": {"relation": "The upper grain is the lower one turned by 180° about the boundary's normal.", "disorientation_deg": 48.5, "lower_grain's_directions": {"x": "[11-2]", "y": "[1 19 10]"}, "r²SCAN_lattice_constants_A": [3.995, 3.995, 3.995], "in_series": ["symmetric tilt about [11-2], at 72.6° (the tilt angle, which is 0° on (1-10))"]}, "boundary_energy_J_m2": {"r²SCAN": 0.577, "PBEsol": 0.485, "RPBE": 0.431}, "work_of_separation_J_m2": {"r²SCAN": 1.68, "PBEsol": 1.83, "RPBE": 1.38}, "agreement": "The methods agree on the sign of the boundary's energy, and span 25% of r²SCAN's value. The methods agree on the sign of the work of separation, and span 27% of r²SCAN's value.", "r²SCAN_plain_faces": {"about": "r²SCAN relaxed the perfect crystal's slab, 14 Å thick or more and in its smallest repeat, at the flat cut on this plane that the potential found weakest. Where the grains' planes differ, it's the mean of their two slabs. The work to those faces is the work of that cleaving less the boundary's energy.", "work_of_cleaving_the_perfect_crystal_J_m2": 2.25, "work_of_separation_to_those_faces_J_m2": 1.67}, "r²SCAN_form": {"about": "A bond joins atoms within 3.41 Å. An atom is disturbed if its nearest shells, of twelve or more atoms, lie, as a root mean square, over a tenth of the shortest bond from their places in either grain. A hole's radius is the distance from its middle to the nearest nucleus. Counts are for one boundary.", "excess_volume_A3_per_A2": 0.35, "repeat_in_coincidence_cells": 1, "repeat's_area_A2": 70.0, "the_boundary's_plane_is": "a mirror", "disturbed_atoms_per_nm2": 27.1, "net_bonds_missing_per_nm2": 12.9, "bonds_cut_in_separation_per_nm2": 42.8, "shortest_distances_A": {"bicrystal": {"Al–Al": 2.5}, "bulk": {"Al–Al": 2.82}}, "roomiest_hole's_radius_A": {"bicrystal": 2.4, "bulk": 2.0}}, "r²SCAN_sites": {"about": "The 12 most disturbed of the boundary's unlike sites, and then the bulk's.", "columns": ["element", "height_over_the_boundary_A", "in_each_repeat", "bonds", "shortest_bond_A", "mean_bond_A", "voronoi_volume_A3"], "rows": [["Al", 0.0, 1, 11, 2.91, 3.0, 19.8], ["Al", 0.0, 1, 11, 2.71, 2.81, 16.6], ["Al", 0.0, 1, 12, 2.82, 2.86, 16.7], ["Al", 0.0, 1, 12, 2.85, 2.89, 17.3], ["Al", 0.0, 1, 12, 2.87, 2.93, 18.0], ["Al", 1.25, 2, 10, 2.5, 2.76, 16.2], ["Al", 1.41, 2, 11, 2.76, 2.91, 18.2], ["Al", 1.37, 2, 11, 2.73, 2.85, 17.0], ["Al", 1.33, 2, 11, 2.67, 2.82, 16.5], ["Al", 1.31, 2, 11, 2.62, 2.79, 16.1], ["Al", 2.09, 2, 11, 2.71, 2.82, 16.7], ["Al", 3.2, 2, 11, 2.62, 2.8, 16.1], ["Al", "bulk", null, 12, 2.82, 2.82, 15.9]]}, "r²SCAN_other_forms": [{"repeat_in_coincidence_cells": 1, "boundary_energy_J_m2": 0.591, "excess_volume_A3_per_A2": 0.32}, {"repeat_in_coincidence_cells": 1, "boundary_energy_J_m2": 0.593, "excess_volume_A3_per_A2": 0.33}], "r²SCAN_structure": {"about": "The relaxed bicrystal, in Cartesian Å. One boundary lies at z = 14.01, and the other at about 0.", "cell": [[4.892, 0.0, 0.0], [-1.631, 14.31, 0.0], [0.0, 0.0, 28.016]], "atoms": ["Al 3.31 6.67 0.00", "Al 2.45 9.36 0.00", "Al 1.63 12.09 0.00", "Al 2.47 0.54 0.00", "Al 1.78 3.37 0.00", "Al 0.83 5.88 1.25", "Al 0.03 8.61 1.31", "Al -0.80 11.31 1.33", "Al -1.60 14.03 1.37", "Al 4.20 2.45 1.41", "Al 3.24 4.95 2.09", "Al 2.46 7.79 2.37", "Al 1.66 10.52 2.45", "Al 0.85 13.23 2.52", "Al 1.72 1.61 2.60", "Al 0.78 4.12 3.20", "Al -0.02 6.95 3.53", "Al -0.81 9.71 3.66", "Al 3.28 12.41 3.76", "Al 4.13 0.77 3.88", "Al 3.24 3.34 4.29", "Al 2.44 6.08 4.55", "Al 1.63 8.86 4.78", "Al 0.83 11.58 4.92", "Al 0.04 14.25 5.07", "Al 0.80 2.51 5.42", "Al 0.00 5.23 5.66", "Al -0.82 8.01 5.91", "Al 3.27 10.75 6.10", "Al 2.47 13.43 6.27", "Al 3.24 1.71 6.57", "Al 2.44 4.40 6.78", "Al 1.63 7.16 7.00", "Al 0.82 9.91 7.23", "Al 0.02 12.60 7.44", "Al 0.80 0.88 7.74", "Al -0.01 3.56 7.91", "Al 4.08 6.30 8.09", "Al 3.26 9.08 8.34", "Al 2.46 11.80 8.59", "Al 3.23 0.06 8.94", "Al 2.43 2.73 9.09", "Al 1.63 5.45 9.23", "Al 0.82 8.23 9.46", "Al 0.03 10.97 9.72", "Al -0.86 13.54 10.13", "Al -0.02 1.90 10.25", "Al 4.07 4.60 10.34", "Al 3.28 7.36 10.47", "Al 2.48 10.19 10.81", "Al 1.54 12.70 11.41", "Al 2.41 1.08 11.49", "Al 1.60 3.79 11.56", "Al 0.80 6.52 11.64", "Al 0.02 9.37 11.92", "Al -0.94 11.86 12.60", "Al 4.86 0.28 12.64", "Al 4.06 3.00 12.67", "Al 3.24 5.70 12.70", "Al 2.44 8.43 12.76", "Al -0.05 7.64 14.01", "Al 0.81 4.95 14.01", "Al 1.63 2.22 14.01", "Al 0.79 13.77 14.01", "Al 1.48 10.94 14.01", "Al 2.44 8.43 15.26", "Al 3.24 5.70 15.32", "Al 4.06 3.00 15.34", "Al 4.86 0.28 15.38", "Al -0.94 11.86 15.42", "Al 0.02 9.37 16.10", "Al 0.80 6.52 16.38", "Al 1.60 3.79 16.46", "Al 2.41 1.08 16.53", "Al 1.54 12.70 16.61", "Al 2.48 10.19 17.20", "Al 3.28 7.36 17.54", "Al 4.07 4.60 17.67", "Al -0.02 1.90 17.77", "Al -0.86 13.54 17.89", "Al 0.03 10.97 18.29", "Al 0.82 8.23 18.56", "Al 1.63 5.45 18.79", "Al 2.43 2.73 18.93", "Al 3.23 0.06 19.08", "Al 2.46 11.80 19.43", "Al 3.26 9.08 19.67", "Al 4.08 6.30 19.92", "Al -0.01 3.56 20.10", "Al 0.80 0.88 20.28", "Al 0.02 12.60 20.58", "Al 0.82 9.91 20.79", "Al 1.63 7.16 21.01", "Al 2.44 4.40 21.24", "Al 3.24 1.71 21.44", "Al 2.47 13.43 21.74", "Al 3.27 10.75 21.92", "Al -0.82 8.01 22.10", "Al 0.00 5.23 22.35", "Al 0.80 2.51 22.59", "Al 0.04 14.25 22.95", "Al 0.83 11.58 23.10", "Al 1.63 8.86 23.24", "Al 2.44 6.08 23.47", "Al 3.24 3.34 23.73", "Al 4.13 0.77 24.14", "Al 3.28 12.41 24.26", "Al -0.81 9.71 24.35", "Al -0.02 6.95 24.48", "Al 0.78 4.12 24.82", "Al 1.72 1.61 25.41", "Al 0.85 13.23 25.50", "Al 1.66 10.52 25.57", "Al 2.46 7.79 25.65", "Al 3.24 4.95 25.93", "Al 4.20 2.45 26.61", "Al -1.60 14.03 26.65", "Al -0.80 11.31 26.68", "Al 0.03 8.61 26.71", "Al 0.83 5.88 26.77"]}, "run_times": ["search for the boundary's low forms, on the learned potential NEP89 (in LAMMPS) and the learned potential PET-MAD, 2 runs: 757 to 766 s each on 16 vCPUs (AMD EPYC).", "r²SCAN relaxation of the bulk, in our DFT code (1 atoms): 8 s on 16 vCPUs (AMD EPYC).", "r²SCAN relaxation of one form of the boundary, with single points of it and of the perfect crystal, in our DFT code, 3 runs (120 to 122 atoms): 182 to 712 s each on 16 vCPUs (AMD EPYC, AMD EPYC 9755, Intel Xeon).", "r²SCAN relaxation of one form of the boundary, with single points of it and of the perfect crystal, in our DFT code (236 atoms): 199 s on 32 vCPUs (AMD EPYC).", "r²SCAN single points of the bicrystal and the perfect crystal, in our DFT code, 3 runs (120 to 122 atoms): 212 to 411 s each on 32 vCPUs (AMD EPYC, AMD EPYC 9755, Intel Xeon).", "search for the weakest cut, on the learned potential PET-MAD (120 atoms): 118 s on 16 vCPUs (Intel Xeon).", "r²SCAN relaxation and single point of the cleaved cell, in our DFT code, 2 runs (120 atoms): 211 to 404 s each on 32 vCPUs (AMD EPYC 9755, Intel Xeon).", "PBEsol relaxation of the bulk, in our DFT code (1 atoms): 8 s on 16 vCPUs (AMD EPYC).", "PBEsol single points of the bicrystal and the perfect crystal, in our DFT code (120 atoms): 150 s on 16 vCPUs (AMD EPYC).", "PBEsol single point of the cleaved cell, in our DFT code (120 atoms): 111 s on 32 vCPUs (Intel Xeon).", "RPBE relaxation of the bulk, in our DFT code (1 atoms): 9 s on 16 vCPUs (AMD EPYC).", "RPBE single points of the bicrystal and the perfect crystal, in our DFT code (120 atoms): 605 s on 16 vCPUs (Intel Xeon).", "RPBE single point of the cleaved cell, in our DFT code (120 atoms): 654 s on 32 vCPUs (Intel Xeon).", "search for the perfect crystal's weakest flat cut, on the learned potential PET-MAD (62 atoms): 34 s on 8 vCPUs (AMD EPYC).", "r²SCAN relaxation and single point of the cleaved cell, in our DFT code (62 atoms): 196 s on 16 vCPUs (Intel Xeon)."]}